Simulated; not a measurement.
{"formula": "Ti2S", "space_group": "Pnma", "property": "plasma frequency and Fermi velocity", "method": {"name": "r²SCAN", "program": "The DFT code and BoltzTraP2 26.3.1", "known_error": "In our tests on 28 metals, its plasma frequencies missed the measured ones by 13% in the median and were mostly too high, most of all in the magnets Fe and FeSn, at 1.7 and 2.6 times the measured."}, "notes": ["BoltzTraP2 interpolated the bands from 1296 irreducible k-points. The sums over the Fermi surface are at 300 K, without spin–orbit coupling. The plasma frequency is Drude's, unscreened. All electrons are taken to have one mean free path λ, which isn't calculated. Correlations that make electrons heavier are left out."], "structure": {"cell": {"a": 17.208, "b": 3.339, "c": 9.15}, "sites": [["Ti", "4c", 0.0118, 0.25, 0.1168], ["Ti", "4c", 0.1109, 0.25, 0.8406], ["Ti", "4c", 0.1587, 0.25, 0.5345], ["Ti", "4c", 0.267, 0.25, 0.2575], ["Ti", "4c", 0.3508, 0.25, 0.5861], ["Ti", "4c", 0.4695, 0.25, 0.8846], ["S", "4c", 0.1259, 0.25, 0.28], ["S", "4c", 0.2388, 0.25, 0.9713], ["S", "4c", 0.424, 0.25, 0.1567]], "relaxed_in": "r²SCAN", "starting_structure": "a guess, made by putting other elements into another crystal's structure, and relaxing or resizing it with learned potentials"}, "values": {"plasma_frequency_eV": 2.06, "rms_fermi_velocity_1e5_m_per_s": 1.9, "resistivity_times_mean_free_path_1e-16_ohm_m2": 23.3, "lowest_plasma_frequency_eV": 1.56, "highest_plasma_frequency_eV": 2.35, "resistivity_times_mean_free_path_along_best_axis_1e-16_ohm_m2": 17.9, "resistivity_times_mean_free_path_along_worst_axis_1e-16_ohm_m2": 38.9}, "ground_state": {"method": "r²SCAN", "program": "dft", "energy_above_hull_meV_per_atom": 15, "magnetic_order": "none"}, "notes_on_the_results": {"notes": ["The plasma frequency is 2.35 eV along b, 2.19 along c and 1.56 along a, with a root mean square of 2.06. On their own k-mesh, these sums have 0.66 states per eV and atom at the Fermi level.", "The resistivity times λ is 17.9 × 10⁻¹⁶ Ω m² along b, 21.3 along c and 38.9 along a, with a harmonic mean of 23.3.", "The remaining notes are on the crystal's structure and ground state.", "The crystal lies 15 meV per atom above another structure of this formula, a measured one (COD 2310457) in space group Pnnm."]}, "run_times": {"this_property": ["r²SCAN single point with band energies, 10 runs (36 atoms, 96 k-points): from 18 s (bands at 40 k-points) to 7.8 min (bands at 320 k-points) on 16 vCPUs, summing to 32 min.", "BoltzTraP2, band interpolation and Boltzmann transport, 5 runs (36 atoms): from 2 s (20 bands, 40 irreducible k-points) to 19 s (21 bands, 1,296 irreducible k-points) on 4 vCPUs (AMD EPYC), summing to 34 s.", "Together these used 8.5 vCPU-hours."]}}